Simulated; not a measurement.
{"series": "Loss of X from AsX as a radical, in the gas", "what_changes": "the ligand X", "about": "These values are gathered from the members' own records, and the series may have further members that aren't given here. A pair of members is compared in the methods that have both. The methods disagree on it if two put it in opposite orders, each by more than any stated margin, and it's otherwise too close to tell if one is within that margin. Signs are counted likewise. A percentage is null where the mean size is within the margin. Agreement between methods doesn't show that they're right.", "quantities": [{"quantity": "the reaction's enthalpy at 298 K, in kJ/mol", "methods_and_checks": ["Single points, in Gaussian bases, on PBE0-D3(BJ) structures, with shared vibrational and spin–orbit terms. CCSD(T) is in a triple-zeta basis, with MP2's correction to quadruple zeta. A member may never have been made. The check that follows covers only the members that are marked as within it. On 36 measured main-group bond enthalpies (nearly all to H, halogens or alkyls, and none of them to Ga or In), ωB97M-V is off by a mean of 10 kJ/mol (3.1%), and passes the marks that were set beforehand."], "members": [{"member": "AsH (X = H)", "note": "It's within the check.", "ωB97M-V": 273.7, "PBE0-D3(BJ)": 269.6, "r²SCAN-D4": 278.3, "ωB97M(2)": 270.5, "CCSD(T)": 265.5}, {"member": "AsMe (X = Me)", "note": "It's within the check.", "ωB97M-V": 237.2, "PBE0-D3(BJ)": 239.3, "r²SCAN-D4": 229.6, "ωB97M(2)": 236.3, "CCSD(T)": 224.1}, {"member": "AsEt (X = Et)", "note": "It's within the check.", "ωB97M-V": 221.8, "PBE0-D3(BJ)": 222.9, "r²SCAN-D4": 213.0, "ωB97M(2)": 224.1, "CCSD(T)": 214.1}, {"member": "AsF (X = F)", "note": "It's within the check.", "ωB97M-V": 411.3, "PBE0-D3(BJ)": 405.1, "r²SCAN-D4": 417.4, "ωB97M(2)": 406.6, "CCSD(T)": 391.5}, {"member": "AsCl (X = Cl)", "note": "It's within the check.", "ωB97M-V": 309.5, "PBE0-D3(BJ)": 315.2, "r²SCAN-D4": 320.6, "ωB97M(2)": 302.1, "CCSD(T)": 287.4}, {"member": "AsBr (X = Br)", "note": "It's within the check.", "ωB97M-V": 248.1, "PBE0-D3(BJ)": 265.1, "r²SCAN-D4": 271.2, "ωB97M(2)": 251.4, "CCSD(T)": 240.0}, {"member": "AsI (X = I)", "note": "It's within the check.", "ωB97M-V": 189.8, "PBE0-D3(BJ)": 212.1, "r²SCAN-D4": 214.9, "ωB97M(2)": 197.0, "CCSD(T)": 187.5}, {"member": "As(NMe2) (X = NMe2, dimethylamido)", "note": "In ωB97M-V, As(NMe2) is a mixture of spins (⟨S²⟩ is 0.54, against 0.00 for a pure singlet), and its energy isn't corrected for that. The methods disagree on the spin of As(NMe2): the triplet is lower in PBE0-D3(BJ) and r²SCAN-D4. Every value is for the singlet.", "ωB97M-V": 214.1, "PBE0-D3(BJ)": 209.9, "r²SCAN-D4": 203.3, "ωB97M(2)": 221.5, "CCSD(T)": 205.6}, {"member": "As(OH) (X = OH, hydroxo)", "ωB97M-V": 316.4, "PBE0-D3(BJ)": 313.9, "r²SCAN-D4": 318.3, "ωB97M(2)": 317.2, "CCSD(T)": 301.8}], "agreement": {"margin": 4.0, "all methods": {"on_each_member's_sign": {"agree": 9, "disagree": 0}, "on_each_pair's_order": {"agree": 32, "disagree": 1, "too_close_to_tell": 3}}, "PBE0-D3(BJ) against ωB97M-V": {"on_each_member's_sign": {"agree": 9, "disagree": 0}, "on_each_pair's_order": {"agree": 34, "disagree": 0, "too_close_to_tell": 2}, "mean_difference": 3.47, "mean_absolute_difference_as_percent_of_the_mean_size": 2.7, "mean_absolute_difference_in_changes_between_members_as_percent_of_their_mean_size": 14.4}, "r²SCAN-D4 against ωB97M-V": {"on_each_member's_sign": {"agree": 9, "disagree": 0}, "on_each_pair's_order": {"agree": 33, "disagree": 1, "too_close_to_tell": 2}, "mean_difference": 4.97, "mean_absolute_difference_as_percent_of_the_mean_size": 4.1, "mean_absolute_difference_in_changes_between_members_as_percent_of_their_mean_size": 20.0}, "ωB97M(2) against ωB97M-V": {"on_each_member's_sign": {"agree": 9, "disagree": 0}, "on_each_pair's_order": {"agree": 35, "disagree": 0, "too_close_to_tell": 1}, "mean_difference": 0.533, "mean_absolute_difference_as_percent_of_the_mean_size": 1.5, "mean_absolute_difference_in_changes_between_members_as_percent_of_their_mean_size": 7.9}, "CCSD(T) against ωB97M-V": {"on_each_member's_sign": {"agree": 9, "disagree": 0}, "on_each_pair's_order": {"agree": 36, "disagree": 0}, "mean_difference": -11.6, "mean_absolute_difference_as_percent_of_the_mean_size": 4.3, "mean_absolute_difference_in_changes_between_members_as_percent_of_their_mean_size": 9.5}}}, {"quantity": "the length of the bond that breaks, in Å", "methods_and_checks": ["Relaxed in PBE0-D3(BJ), in the DFT code. On 33 measured gas-phase bond lengths, PBE0-D3(BJ) is off by a mean of 0.009 Å (0.5%), and passes the marks that were set beforehand."], "members": [{"member": "AsH (X = H)", "PBE0-D3(BJ)": 1.528}, {"member": "AsMe (X = Me)", "PBE0-D3(BJ)": 1.961}, {"member": "AsEt (X = Et)", "PBE0-D3(BJ)": 1.969}, {"member": "AsF (X = F)", "PBE0-D3(BJ)": 1.74}, {"member": "AsCl (X = Cl)", "PBE0-D3(BJ)": 2.145}, {"member": "AsBr (X = Br)", "PBE0-D3(BJ)": 2.292}, {"member": "AsI (X = I)", "PBE0-D3(BJ)": 2.486}, {"member": "As(NMe2) (X = NMe2, dimethylamido)", "PBE0-D3(BJ)": 1.786}, {"member": "As(OH) (X = OH, hydroxo)", "PBE0-D3(BJ)": 1.782}]}]}